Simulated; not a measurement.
{"formula": "Ni7CuZn4", "space_group": "P-1", "property": "magnetic ground state among collinear orders", "method": {"name": "r²SCAN", "program": "dft", "known_error": "On metals of V to Ni other than oxides and halides in our tests, it told rightly whether a magnet has a net moment or is an antiferromagnet in 82 of 96, made strong magnets' net moments 14% too large on average, and gave moments to 13 of 22 that have no magnetic order. Its competing phases and elements may have used any of our builds. Put on one zero, their energies agreed within 0.13 meV per atom in nine of ten, but about one magnetic run in fifty ended in another state."}, "notes": ["The moments are spins alone, and a site's is that within a sphere whose radius is about 0.4 of its atom's shortest bond.", "A label such as Ni1 counts that element's sites, in the structure's order.", "Moments that are too large can reverse the polarisation's sign, as they do in iron.", "In our tests r²SCAN made most magnetic metals' net moments too large, a few by over half. A weak moment can be several times too large, and even a large one may not be real."], "caution": "Some of these results are doubtful; see the notes after them.", "structure": {"cell": {"a": 4.38, "b": 5.016, "c": 6.639, "alpha": 78.89, "beta": 71.33, "gamma": 89.72}, "sites": [["Ni", "1a", 0, 0, 0], ["Ni", "2i", 0.1718, 0.4169, 0.3305], ["Ni", "2i", 0.3303, 0.834, 0.6683], ["Ni", "2i", 0.4976, 0.7486, 0.9967], ["Cu", "1c", 0, 0.5, 0], ["Zn", "2i", 0.1733, 0.9217, 0.329], ["Zn", "2i", 0.3276, 0.3364, 0.6701]], "relaxed_in": "r²SCAN", "starting_structure": "a calculated one from the Alexandria database"}, "values": {"magnetic_order": "ferromagnetic", "kind_of_order_is_decided_in_this_method": false, "net_moment_μB_per_formula_unit": 1.43, "magnetisation_T": 0.12, "site_moments_μB": {"Ni1": 0.41, "Ni2": 0.16, "Ni3": 0.07, "Ni4": 0.36}, "spin_polarisation_at_fermi_level_percent": -31, "list_of_orders": [{"order": "parallel spins (0.4 μB on only 3/5 of the Ni)", "energy_meV_per_magnetic_atom": 0}, {"order": "spins opposed in all of the Ni4–Ni4 pairs at 2.48 Å, none at 2.53 Å and all of the Ni1–Ni4 pairs at 6.14 Å (0.3 μB on only 3/5 of the Ni)", "energy_meV_per_magnetic_atom": 0.8}, {"order": "spins opposed in none of the Ni4–Ni4 pairs at 2.48 Å, none at 2.53 Å and all of the Ni1–Ni4 pairs at 6.14 Å (0.3 μB on only 3/5 of the Ni)", "energy_meV_per_magnetic_atom": 1.0}]}, "ground_state": {"method": "r²SCAN", "program": "dft", "energy_above_hull_meV_per_atom": 64}, "notes_on_the_results": {"notes": ["By their coarse meshes of k-points, the list's energies can be several meV off.", "The polarisation is averaged over about 0.1 eV, and is negative since it favours the minority spin.", "The magnetic order is undecided, since the lowest states are too close to rank with confidence. One of them has opposed spins and no net moment, and the values are for another. DFT often gives a metal weak moments that the real one lacks, so this one's may not be real.", "This is the lowest state found from 18 collinear starts. The list's distances and energies, per magnetic atom, are from rougher runs with fewer k-points, on the structure relaxed from parallel spins. With the two compared states relaxed and with the full k-points, the best other state lies 2.1 meV per magnetic atom higher. The list leaves out further states, from +2.8 up. The atoms that count as magnetic here are 3/7 of the Ni."]}}